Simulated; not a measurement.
{"formula": "CsAlMo2O8", "space_group": "P-3m1", "property": "Seebeck coefficient against doping and temperature", "of": {"carriers": "holes"}, "method": {"name": "Boltzmann equation at a constant relaxation time, on r²SCAN's bands with spin–orbit coupling", "program": "The DFT code and BoltzTraP2 26.3.1", "known_error": "In our only tests with gaps over 1 eV in r²SCAN, on three oxides and TiCoSb, whose gaps reach 2.2 eV, it fell short of all 14 measured coefficients, typically by a third. Our checks add no k-points between the lines that a note describes, so a value can occasionally be off by several times what they show, above all where many bands cross near an edge, as in a supercell."}, "notes": ["Each mass is that of one parabolic band with as many holes and the same conductivity or Seebeck coefficient.", "While one sign of carrier conducts, the coefficient depends on how the relaxation time changes with energy, and not on its length. The second set of values has scattering in proportion to the density of states, which in doped crystals missed measurements by more, nearly always falling short, and sometimes had the wrong sign.", "Doping only moves the Fermi level in the static crystal's bands, which is crude at 10²¹ per cm³. Phonon drag and polarons are left out, and whether the crystal can be so doped or so heated isn't calculated.", "The remaining notes are on the crystal's structure and ground state.", "In a wide-gap oxide of Ti, V, Nb, Ta, Mo or W, the gap in r²SCAN is typically 0 to 15% below the measured edge of absorption, by our tests."], "caution": "Some of these results are doubtful; see the notes after them.", "values": {"net_doping_per_cm3": [1e+18, 1e+19, 1e+20, 1e+21], "seebeck_coefficient_microvolt_per_K": {"300 K": [660, 461, 264, 104], "600 K": [766, 568, 371, 191], "900 K": [830, 632, 434, 244]}, "seebeck_coefficient_with_scattering_by_density_of_states_microvolt_per_K": {"300 K": [630, 432, 232, 28], "600 K": [698, 499, 301, 110], "900 K": [761, 562, 365, 175]}, "seebeck_coefficient_by_axis_microvolt_per_K": {"a": {"300 K": [656, 458, 260, 95], "600 K": [759, 561, 364, 184], "900 K": [826, 628, 430, 241]}, "c": {"300 K": [952, 752, 546, 262], "600 K": [874, 675, 474, 257], "900 K": [874, 675, 476, 272]}}, "conductivity_over_relaxation_time_1e18_per_ohm_m_s": {"300 K": [0.0088, 0.087, 0.86, 7.0], "600 K": [0.0061, 0.061, 0.6, 5.2], "900 K": [0.0046, 0.046, 0.45, 4.2]}, "conductivity_over_relaxation_time_by_axis_1e18_per_ohm_m_s": {"a": {"300 K": [0.013, 0.13, 1.3, 10], "600 K": [0.0086, 0.086, 0.84, 7.2], "900 K": [0.0063, 0.063, 0.62, 5.7]}, "c": {"300 K": [0.00032, 0.0033, 0.037, 1.1], "600 K": [0.0011, 0.011, 0.11, 1.3], "900 K": [0.0011, 0.011, 0.11, 1.2]}}, "fermi_level_below_the_valence_band_top_eV": {"300 K": [-0.15, -0.09, -0.02, 0.07], "600 K": [-0.35, -0.23, -0.11, 0.03], "900 K": [-0.58, -0.4, -0.22, -0.03]}, "conductivity_mass_in_electron_masses": {"300 K": [3.2, 3.2, 3.3, 4.0], "600 K": [4.6, 4.6, 4.7, 5.4], "900 K": [6.2, 6.2, 6.2, 6.7]}, "seebeck_mass_in_electron_masses": {"300 K": [3.6, 3.6, 3.5, 3.8], "600 K": [4.1, 4.1, 4.2, 4.4], "900 K": [4.5, 4.5, 4.5, 4.6]}, "highest_power_factor_over_relaxation_time_1e10_W_per_m_K2_s": {"300 K": 7.8, "600 K": 19, "900 K": 25}, "doping_at_that_power_factor_per_cm3": {"300 K": 4e+20, "600 K": 1e+21, "900 K": 1e+21}, "seebeck_coefficient_at_that_power_factor_microvolt_per_K": {"300 K": 152, "600 K": 191, "900 K": 244}, "gap_of_these_bands_eV": 4.36}, "structure": {"cell": {"a": 5.579, "c": 8.07}, "sites": [["Cs", "1a", 0, 0, 0], ["Al", "1b", 0, 0, 0.5], ["Mo", "2d", "1/3", "2/3", 0.2957], ["O", "2d", "1/3", "2/3", 0.0821], ["O", "6i", 0.1584, 0.8416, 0.3629]], "relaxed_in": "r²SCAN", "starting_structure": "a measured one from the Crystallography Open Database"}, "ground_state": {"method": "r²SCAN", "program": "dft", "energy_above_hull_meV_per_atom": 0, "magnetic_order": "none"}, "notes_on_the_results": {"notes": ["The bands have a gap of 4.36 eV, against a gap of 4.36 eV without spin–orbit coupling.", "Within 0.3 eV of their top, the valence bands have maxima at Γ (one valley), at M (3 valleys, 0.10 eV lower), at A (one valley, shared by 2 bands, 0.18 eV lower) and at a point near k = (0.12, 0.11, 0) (one valley, 0.27 eV lower). Here k is in the reciprocal axes of the conventional cell. Valleys with a barrier of under 15 meV between them count as one. Where two bands cross, the interpolation can make the crossing look like a valley.", "The sums count the calculated bands' states within 1.2 eV of the band edges, with BoltzTraP2's limit on the Fermi function's argument (fd._FD_XMAX) set to 60. For the second set, our script finds the mean squared velocity at each energy in bins of 0.005 meV, on up to eight randomly shifted k-meshes.", "BoltzTraP2 interpolated the bands from 117 k-points that symmetry leaves distinct, and misses further points near the edges by about 2 meV. The crystal's lattice planes lie up to 8.1 Å apart, so each k-point near a band edge was put on a line of 20 across the zone, at right angles to those planes. As a check, the sums were repeated with lines of half as many, and with a Fourier series that is smoother from one line to the next, each time with other random shifts. That changes the given tables of Seebeck coefficients and conductivities by 4% or less, with a coefficient's size taken as at least 86 μV/K and at most 500.", "The values without an axis are for grains of all orientations side by side. It can conduct under 5% as well along c as it does at best, so the coefficient there is of little use.", "The highest power factor is sought among the dopings of 10¹⁷ to 10²¹ per cm³ that give the coefficient the carriers' own sign, and leave the Fermi level within 0.5 eV of the gap. At 600 and 900 K it is still rising at one of those limits."]}, "run_times": {"this_property": ["r²SCAN+SOC single point with band energies, 2 runs (12 atoms, 48 k-points): 8 s (bands at 31 k-points) and 9 s (bands at 24 k-points) on 16 vCPUs (AMD EPYC).", "r²SCAN+SOC single point with band energies (12 atoms, 48 k-points, bands at 92 k-points): 1.7 min on 4 vCPUs (Intel Xeon).", "BoltzTraP2, band interpolation and Boltzmann transport, 3 runs (12 atoms, 12 bands): from 33 s to 38 s (both of those: 117 irreducible k-points) on 4 vCPUs (Intel Xeon), summing to 1.7 min.", "BoltzTraP2, band interpolation and search for valleys (12 atoms, 12 bands, 31 irreducible k-points): 2 s on 4 vCPUs (Intel Xeon).", "Together these used 18 vCPU-minutes."]}}